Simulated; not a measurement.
{"material": "amorphous Hf₇₅Al₂₅ oxide", "nominal_atomic_percent": {"Al": 8.7, "Hf": 26.09, "O": 65.22}, "how_its_cells_were_made": "The learned potential PET-MAD-S 1.6 cooled 6 melts of about 100 atoms (starting temperature 4100 to 4500 K) at 90 to 99 K/ps, with its pressure corrected to DFT's, to 45% of their starting temperature, and then to 300 K in a few ps. VASP, in r²SCAN+rVV10 without spin, then relaxed each glass's atoms and volume at 0 K. Springs kept the hot anions from pairing. So fast a quench leaves more disorder than a real glass has, and the composition may really crystallise or unmix.", "cell": "Number 1 of 6. One cell's values scatter about the glass's.", "atoms_in_the_cell": {"Al": 8, "Hf": 26, "O": 64}, "structure": {"method": "A learned potential's quench, last relaxed in r²SCAN+rVV10 by our DFT code.", "cubic_cell_side_angstrom": 10.478, "positions_angstrom": {"Al": [[2.15, 4.92, 5.3], [9.86, 1.18, 0.36], [1.34, 3.2, 0.74], [0.52, 2.49, 5.41], [9.81, 1.42, 8.0], [8.35, 9.13, 5.01], [8.01, 1.89, 5.66], [3.61, 4.58, 2.45]], "Hf": [[9.61, 3.54, 3.03], [6.27, 7.97, 2.39], [3.78, 7.5, 4.48], [3.02, 8.35, 7.64], [6.25, 4.7, 1.14], [10.41, 8.93, 8.56], [4.83, 5.57, 7.45], [3.33, 1.4, 5.86], [0.89, 9.8, 5.42], [6.6, 4.4, 4.09], [8.23, 3.94, 8.68], [2.06, 3.45, 8.31], [4.1, 1.64, 2.0], [9.16, 9.22, 1.97], [9.91, 6.54, 3.64], [5.32, 2.57, 8.68], [0.33, 6.34, 0.23], [6.5, 10.43, 0.09], [7.78, 7.39, 9.7], [7.64, 6.51, 6.41], [3.04, 0.43, 9.65], [0.12, 6.38, 6.94], [5.99, 9.71, 7.28], [1.95, 8.92, 2.0], [4.13, 7.17, 0.31], [6.0, 0.34, 4.13]], "O": [[10.42, 5.16, 2.12], [6.48, 0.95, 8.66], [2.12, 7.49, 0.54], [7.07, 8.4, 6.09], [3.23, 5.44, 3.89], [2.23, 8.75, 4.07], [9.65, 8.12, 10.41], [0.93, 6.3, 5.01], [3.29, 6.29, 6.24], [2.96, 0.11, 1.26], [0.37, 10.22, 1.41], [5.1, 8.94, 0.66], [0.73, 2.25, 7.19], [8.51, 5.02, 4.4], [4.0, 6.94, 8.79], [3.92, 4.22, 8.62], [2.64, 3.2, 1.91], [10.41, 2.46, 1.53], [1.06, 8.24, 6.81], [6.29, 3.84, 7.5], [5.89, 0.73, 2.12], [4.7, 1.54, 10.45], [8.33, 0.53, 0.94], [1.86, 9.39, 9.12], [6.69, 2.45, 4.64], [1.29, 4.56, 10.1], [5.23, 8.88, 3.97], [8.49, 2.34, 7.24], [2.6, 10.14, 6.54], [7.01, 9.09, 8.96], [5.2, 0.71, 6.13], [9.88, 9.49, 4.06], [7.49, 9.52, 3.38], [8.3, 7.33, 2.72], [6.03, 5.98, 2.93], [0.82, 6.89, 8.81], [1.49, 1.15, 4.83], [8.97, 7.59, 7.91], [6.61, 6.39, 8.16], [10.02, 10.32, 6.9], [3.03, 3.4, 5.99], [1.29, 4.81, 7.08], [9.48, 2.61, 9.5], [4.56, 8.38, 6.37], [5.96, 5.64, 5.61], [0.3, 7.72, 2.22], [4.19, 5.22, 0.92], [7.72, 3.87, 2.29], [8.85, 5.54, 9.98], [6.26, 6.58, 0.42], [4.34, 9.71, 8.59], [5.11, 3.56, 2.61], [1.75, 2.03, 9.93], [4.05, 1.13, 3.92], [6.61, 3.58, 10.01], [3.46, 1.77, 8.04], [9.2, 7.44, 5.39], [9.41, 2.19, 4.64], [8.97, 5.11, 7.16], [9.99, 0.25, 9.33], [0.82, 3.86, 4.39], [7.6, 0.2, 5.62], [7.47, 8.73, 0.88], [3.86, 7.58, 2.39]]}}, "density": {"method": "The volume that VASP's r²SCAN+rVV10 gave after the learned potential's quench.", "known_error": "It was 4% from the measured density (root mean square) in 45 oxide glasses and dense films.", "g_per_cm3": 8.49}, "thermal_conductivity": {"method": "Calculated by the harmonic theory of Allen and Feldman, in r²SCAN+rVV10 without spin, by our plane-wave PAW DFT code. That relaxed the cell's atoms again at its volume, to 0.003 eV/Å, and found its force constants by perturbation theory, at 500 eV and Γ. They were interpolated to 4×4×4 wavevectors, with the long-ranged forces of the Born charges. A mode's diffusivity sums its couplings to the others by the heat flux, and we gave that sum's delta function a Gaussian's standard deviation of 1.2 meV, which is four spacings of the lower half of the modes. The modes have Bose–Einstein statistics, and the structure is frozen at every temperature. Anharmonicity, the long free paths of sound waves, any electrons' heat and a film's interfaces are left out.", "known_error": "It usually reads low, and it failed its check on films. For about 55 bulk oxide glasses at room temperature, it gave a median 0.8 of the measured value, and 0.65 to 1.1 for eight in ten. About a quarter of those were measured as diffusivities, which we multiplied by our own heat capacities. For 19 oxide and nitride films the median was 0.8 too, but that range was 0.5 to 1.6, and it predicted the changes between one laboratory's films no better than assuming none. In–Zn and In–Ga–Zn oxides read 0.45 to 0.75, and no oxide of Hf or Zr could be checked. Other temperatures are nearly unchecked, and the cold values can be much lower still, as Si₃N₄'s was at 100 K.", "at_300_k_w_per_m_k": 0.897, "along_x_y_and_z_at_300_k_w_per_m_k": [0.884, 0.906, 0.901], "by_temperature_w_per_m_k": {"100 K": 0.398, "150 K": 0.575, "200 K": 0.715, "250 K": 0.82, "300 K": 0.897, "400 K": 0.995, "500 K": 1.05, "600 K": 1.08}}, "dielectric_response": {"method": "Perturbation theory in r²SCAN+rVV10 by our DFT code, on a shifted 2×2×2 mesh, with the ions' part from the harmonic modes at Γ. One soft mode can dominate that part in a cell.", "known_error": "These weren't themselves checked against measurements. In 356 oxide cells both constants were a median 2% above those of a method in VASP, whose static constant erred by about 25% against measured oxides. That one was 1.6 to 1.8 times too high for five of nine films with much La or Zr, and only 0.4 to 0.6 of the four highest measured constants, those of Nb₂O₅, SrTa₂O₆, LaLuO₃ and a bismuth borate.", "electronic_dielectric_constant": 4.15, "static_dielectric_constant": 20.2, "mean_born_charges_e": {"Al": 3.04, "Hf": 4.94, "O": -2.39}}, "run_times": ["r²SCAN+rVV10 relaxation, perturbation theory with a field and Allen–Feldman sums in our DFT code (98 atoms): 604 s on 16 vCPUs (AMD EPYC)."]}